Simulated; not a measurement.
{"formula": "SiC", "space_group": "P3m1", "property": "point defect", "of": {"defect": "B on C's site", "site": ["C", "1a", 0, 0, 0.4751]}, "method": {"name": "HSE06 supercell at one k-point, with the atoms held where r²SCAN left them after a search in PBEsol, and corrected for its size", "program": "VASP 6.6.1, with our DFT code for the band gap and the permittivities, and pydefect 0.10.1 for the correction", "known_error": "Only two deep acceptors' levels were checked, which were 0.06 and 0.13 eV deeper than measured."}, "notes": ["Only the nearest neighbours are listed, so longer bonds may be left out.", "The remaining notes are on the crystal's structure and ground state.", "The gap in r²SCAN is typically 20 to 30% too narrow, by our tests."], "caution": "Some of these results are doubtful; see the notes after them.", "structure": {"cell": {"a": 3.078, "c": 25.182}, "sites": [["Si", "1a", 0, 0, 0], ["Si", "1a", 0, 0, 0.2001], ["Si", "1a", 0, 0, 0.4001], ["Si", "1a", 0, 0, 0.6002], ["Si", "1b", "1/3", "2/3", 0.1001], ["Si", "1b", "1/3", "2/3", 0.5002], ["Si", "1b", "1/3", "2/3", 0.8001], ["Si", "1c", "2/3", "1/3", 0.3001], ["Si", "1c", "2/3", "1/3", 0.7], ["Si", "1c", "2/3", "1/3", 0.9001], ["C", "1a", 0, 0, 0.075], ["C", "1a", 0, 0, 0.275], ["C", "1a", 0, 0, 0.4751], ["C", "1a", 0, 0, 0.6752], ["C", "1b", "1/3", "2/3", 0.1753], ["C", "1b", "1/3", "2/3", 0.5754], ["C", "1b", "1/3", "2/3", 0.8753], ["C", "1c", "2/3", "1/3", 0.3753], ["C", "1c", "2/3", "1/3", 0.775], ["C", "1c", "2/3", "1/3", 0.9751]], "relaxed_in": "r²SCAN", "starting_structure": "a measured one from the Crystallography Open Database"}, "values": {"host_band_gap_eV": 2.9, "stable_charges": [1, 0, -1], "transition_levels": [{"charges": "+1/0", "above_valence_band_eV": 0.1, "below_conduction_band_eV": 2.8}, {"charges": "0/-1", "above_valence_band_eV": 0.93, "below_conduction_band_eV": 1.97}]}, "measured": ["Measured on SiC (6H, P63mc): defect level above the valence band 350 meV (for B, shallow acceptor).", "Measured on SiC (4H, P63mc): defect level above the valence band 280 meV (for B, acceptor, hexagonal site).", "Measured on SiC (6H, P63mc): defect level above the valence band 723 meV (for B, acceptor, cubic site, photoluminescence).", "Measured on SiC (4H, P63mc): defect level above the valence band 330 meV, or 0.33 eV (for B, acceptor, average level)."], "ground_state": {"method": "r²SCAN", "program": "our DFT code", "energy_above_hull_meV_per_atom": 0, "magnetic_order": "none"}, "notes_on_the_results": {"notes": ["Charges from +1 to −1 were calculated, in a supercell of 180 atoms whose images lie 9.2 Å apart. There, at one mean-value k-point, away from Γ, VASP relaxed ten defect structures with PBEsol, and then, with r²SCAN, the best at each charge that the defect held. A relaxation stops, often at its first step in the second functional, once it is predicted to gain under 4 meV more in the first or 8 meV in the second, and that gain is counted. One that runs out of steps may have up to 50 meV left. The size correction (after Kumagai and Oba) uses a static permittivity of 9.8 to 10.3 by axis. Of three sites it is on the one that is lowest at a charge of −1, by 0.03 and 0.06 eV in PBEsol. Its other charges were started only there, and on another site its levels may differ. Of the ten sites that C has, only three were calculated.", "VASP then ran HSE06 on four of the defect's structures and on the perfect cell, with the atoms held. Those are the states that were stable in r²SCAN or might become so, and the hybrid hasn't tested any other charge. The valence-band top is the perfect cell's highest level, moved by r²SCAN's step from its k-point to the true top, and the gap of 2.9 eV is HSE06's by our DFT code.", "As the Fermi level rises through the gap, the defect's charge goes from +1 to 0, then −1. (+1/0) lies 0.10 eV above the valence-band top and 2.80 eV below the conduction-band bottom. (0/−1) lies 0.93 eV above the valence-band top and 1.97 eV below the conduction-band bottom.", "Counting from the valence-band top, the study from r²SCAN's energies, in the same gap, has (+1/0) at 0.43 eV; (0/−1) at 1.09 eV.", "At a charge of −1, it has 4 Si at 1.90 Å, where C had 4 Si at 1.89 Å. At a charge of 0, with one unpaired electron and 31% of the atoms' spin on one B, it has 4 Si at 1.93 to 1.99 Å, where C had 4 Si at 1.89 Å. At a charge of +1, it has 4 Si at 1.93 to 2.04 Å, where C had 4 Si at 1.89 Å.", "At a charge of +1, HSE06 leaves a force of 0.9 eV/Å, net of any in the perfect cell, on an atom, so that state might gain up to some tenths of an eV by relaxing.", "The level (+1/0) lies so near the valence-band top that the charge +1 may not be stable. HSE06 often makes so wide a gap too narrow, by a few tenths of an eV or, in the widest, by over 2 eV, so levels may lie further from one edge or both than is given, and one just inside the true gap may be missed.", "The remaining notes are on the crystal's structure and ground state.", "Another structure of this formula is level with the crystal within the error of its estimate. The estimate rests on a stored DFT result in VASP's r²SCAN, shifted by a fit to the scale of our DFT code's r²SCAN. Only the shift depends on a structure that a learned potential relaxed."]}, "run_times": {"this_property": ["Our DFT code, r²SCAN single point (20 atoms, 64 k-points): 9 s on 4 vCPUs (AMD EPYC 7R13).", "Our DFT code, HSE06 single point (20 atoms, 64 k-points): 28 s on 16 vCPUs (AMD EPYC).", "Our DFT code, r²SCAN single point with band energies (20 atoms, 144 k-points, bands at 4 k-points): 10 s on 4 vCPUs (Intel Xeon 6975P-C).", "Our DFT code, r²SCAN DFPT Γ-point phonons, permittivity and Born charges with their ground state (20 atoms, 64 k-points, further k-points of its own for the field's response): 5 s on one H100 GPU.", "pydefect, finite-size charge corrections, 17 runs: 3 to 6 s each on 4 vCPUs, summing to 75 s.", "Its runs, timed or not, include those on the perfect crystal, and the semilocal search for the defect's structures."]}}